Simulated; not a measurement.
{"molecule": "Si(iPr)3", "what": "The cross section and rate for the ionisation of triisopropylsilicon by electrons, with its polarisability, in the gas", "formula": "C9H21Si", "ligands": {"iPr": "isopropyl"}, "about": "Each species is calculated as one molecule in vacuum, in its lowest form found. Molecules are chosen to fill series, and some have never been made.", "series": ["The ions of M(iPr)3, in the gas", "The ions of SiX3, in the gas", "The ions of SiH₃₋ₙ(iPr)ₙ, in the gas", "The ions of SiMe₃₋ₙ(iPr)ₙ, in the gas", "The ions of Si(iPr)₃₋ₙFₙ, in the gas", "The ions of Si(iPr)₃₋ₙClₙ, in the gas"], "method": {"structure": "The lowest form found of the neutral, a doublet, from starts that the learned potential OrbMol-v2 proposed. It was relaxed in ωB97X-D3(BJ), in PySCF.", "cross_section": "The binary-encounter-Bethe (BEB) model of Kim and Rudd (Phys. Rev. A 50, 3954), a formula with no fitted constant, on the binding and kinetic energies of Hartree–Fock orbitals from PySCF 2.15.1. Those are in def2-TZVP. The level with the largest share (96%) of the orbital that ωB97X-D3(BJ)'s ion lacks is moved to ωB97M-V's vertical ionisation energy, as is any that lies above that, and the others keep Hartree–Fock's energies, which are often too deep. The rates depend strongly on those levels, so they're rougher than the peak. It's the total over all the ions that a collision gives, but leaves out excitation followed by autoionisation. Orbitals of like energies are listed together. Atoms beyond Ne have that basis uncontracted, and SBKJC core potentials, after Huo and Kim (Chem. Phys. Lett. 319, 576). Ionisation from those cores is left out.", "on_G₀W₀'s_levels": "The same sum, on ωB97X-D3(BJ)'s orbitals in that basis, with their binding energies from PySCF's G₀W₀ (density-fitted, by analytic continuation), and with no level moved. Each estimates a band of the photoelectron spectrum, without spin–orbit coupling, though beyond about 20 eV a real band often breaks up into satellites. Levels that DFT puts deeper than 40 eV only keep DFT's energies, and are marked so. A level's make-up is Löwdin's, in the free atoms' orbitals. Each spin has levels of its own, which only roughly stand for the ion's multiplets.", "dipole_and_polarisability": "ωB97M-V without its VV10 term, in PySCF, with all electrons in x2c-TZVPPall and diffuse functions. The polarisability is the electronic part alone, from the dipole in small static fields."}, "checks_against_measurements": ["On 13 measured peak cross sections of main-group molecules (etchants, CO2 and halides of Si, Ga, Ge and Sn), BEB on Hartree–Fock's levels is off by a mean of 1.54 Å² (20.6%), and it misses the limits that were set beforehand (20% in values, 50% in their differences, and 85% of those with the right sign). Its mean signed error is -9.8%, and its largest is 3.71 Å². Its differences between related molecules are 38% off, and 10 of the 11 that are clearly not zero have the right sign. On those 13, BEB on G₀W₀'s levels is off by 22.7%, and misses the limits too. On 7 more (alcohols, oxides of nitrogen and C2H2), which are too few to judge, the two are off by 12.5% and 20.6%, or 16.1% and 19.5% with a rough value for SiMe4.", "The rates, and the cross sections away from the peak, aren't checked.", "On 240 measured photoelectron bands up to 20 eV, of 50 small closed-shell molecules with no metal (matched in order), G₀W₀ is off by a mean of 0.24 eV (1.6%) and at most 1.0 eV, which passes the limit of 3% that was set beforehand. On 58 measured first bands of closed shells, many with heavy atoms, G₀W₀ is off by a mean of 0.15 eV (1.3%) and at most 0.5 eV, which passes the limit of 3% that was set beforehand. Radicals' aren't checked.", "On 16 measured polarisabilities (of hydrides, halides, three metallocenes and OsO4), ωB97M-V is off by a mean of 0.31 Å³ (3.6%), which passes the limit of 6% that was set beforehand, as do its trends. It had no case like this one, so this counts as unchecked."], "vertical_ionisation_energy_eV": {"ωB97M-V": 6.74, "PBE0-D3(BJ)": 6.87, "r²SCAN-D4": 6.92, "B2GP-PLYP-D3(BJ)": 6.82}, "Hartree–Fock_orbitals_[binding_eV,kinetic_eV,electrons]": [[8.0, 19.0, 1, "moved to the ionisation energy"], [10.4, 30.9, 3], [10.5, 31.1, 1], [12.8, 31.3, 5], [13.0, 31.7, 7], [13.6, 26.1, 1], [14.2, 26.2, 2], [14.4, 27.0, 5], [14.9, 27.9, 4], [15.1, 27.1, 2], [15.9, 25.1, 4], [16.5, 24.4, 3], [16.9, 23.4, 3], [17.4, 22.1, 1], [17.9, 21.8, 1], [21.3, 33.1, 4], [22.1, 29.2, 2], [25.1, 34.7, 6], [28.4, 34.1, 5], [28.9, 31.9, 1], [305.2, 435.9, 18]], "BEB_cross_section_Å²": {"8 eV": 0.3, "10 eV": 0.746, "12 eV": 1.49, "15 eV": 3.68, "20 eV": 9.84, "30 eV": 18.9, "50 eV": 26.4, "70 eV": 27.8, "100 eV": 26.8, "200 eV": 21.0, "500 eV": 12.1, "1000 eV": 7.32}, "its_peak": {"eV": 72, "Å²": 27.8}, "BEB_rate_coefficient_for_Maxwellian_electrons_m³_per_s": {"kT = 2 eV": {"value": 1.1e-15, "with_the_methods'_highest_and_lowest_ionisation_energies": [9.9e-16, 1.1e-15]}, "kT = 3 eV": {"value": 6.5e-15, "with_the_methods'_highest_and_lowest_ionisation_energies": [6.2e-15, 6.5e-15]}, "kT = 5 eV": {"value": 3.8e-14, "with_the_methods'_highest_and_lowest_ionisation_energies": [3.7e-14, 3.8e-14]}, "kT = 10 eV": {"value": 1.9e-13, "with_the_methods'_highest_and_lowest_ionisation_energies": [1.9e-13, 1.9e-13]}}, "on_G₀W₀'s_levels": {"G₀W₀_levels_[binding_eV,kinetic_eV,electrons,make-up]": [[7.3, 19.3, 1, "69% Si 3p"], [9.7, 31.6, 4, "61% C 2p"], [12.0, 32.1, 6, "64% C 2p, 33% H 1s"], [12.2, 32.0, 6, "67% C 2p, 30% H 1s"], [12.7, 26.3, 1, "52% C 2p, 29% H 1s"], [13.1, 26.0, 1, "50% C 2p, 31% H 1s"], [13.6, 27.6, 6, "60% C 2p, 37% H 1s"], [13.9, 28.7, 4, "69% C 2p, 28% H 1s"], [14.1, 27.7, 2, "68% C 2p, 27% H 1s"], [14.8, 25.7, 4, "66% C 2p, 28% H 1s"], [15.4, 24.7, 4, "68% C 2p, 26% H 1s"], [15.8, 23.6, 3, "67% C 2p, 23% H 1s"], [16.2, 22.8, 1, "64% C 2p"], [19.0, 33.8, 4, "34% C 2s, 32% H 1s"], [19.6, 29.3, 2, "31% C 2p, 30% C 2s"], [22.2, 35.6, 6, "48% C 2s, 34% H 1s"], [24.6, 34.4, 6, "62% C 2s, 23% H 1s"], [279.3, 435.5, 18, "99% C 1s", "DFT's"]], "BEB_cross_section_Å²": {"8 eV": 0.144, "10 eV": 0.61, "12 eV": 1.53, "15 eV": 4.83, "20 eV": 12.1, "30 eV": 22.4, "50 eV": 30.1, "70 eV": 31.3, "100 eV": 30.0, "200 eV": 23.2, "500 eV": 13.3, "1000 eV": 8.0}, "its_peak": {"eV": 69, "Å²": 31.3}, "BEB_rate_coefficient_for_Maxwellian_electrons_m³_per_s": {"kT = 2 eV": 1.1e-15, "kT = 3 eV": 7.4e-15, "kT = 5 eV": 4.5e-14, "kT = 10 eV": 2.3e-13}, "agreement": "Its first level, at 7.25 eV, is 8% above ωB97M-V's vertical ionisation energy. Its peak is 13% above that on Hartree–Fock's levels, and its rate at kT = 3 eV is 14% above theirs."}, "in_ωB97M-V": {"dipole_moment_D": 0.68, "mean_polarisability_Å³": 21.5}, "atoms_in_ωB97X-D3(BJ)_Å": "Si 0.000 0.000 0.000; C -0.034 -2.023 2.027; C -0.758 -0.745 1.580; C -2.269 -0.989 1.437; H -0.454 -2.407 2.973; H -0.135 -2.825 1.277; H 1.043 -1.850 2.182; H -0.608 0.018 2.365; H -2.475 -1.769 0.686; H -2.708 -1.331 2.391; H -2.811 -0.079 1.129; C -1.476 -1.041 -2.236; C -0.158 -1.217 -1.463; C 1.046 -1.182 -2.417; H -2.358 -1.092 -1.578; H -1.587 -1.826 -3.005; H -1.509 -0.070 -2.756; H -0.177 -2.216 -0.989; H 0.940 -1.936 -3.217; H 1.991 -1.379 -1.888; H 1.144 -0.198 -2.905; C -0.893 2.582 0.844; C -0.812 1.677 -0.393; C -0.115 2.397 -1.556; H -1.370 3.547 0.597; H 0.112 2.803 1.242; H -1.478 2.123 1.657; H -1.846 1.438 -0.710; H 0.928 2.646 -1.299; H -0.631 3.341 -1.805; H -0.090 1.782 -2.470", "run_times": ["ωB97X-D3(BJ) relaxations of a neutral species, with its vibrations, and its single points in four functionals and with spin–orbit coupling, and its ions at that structure, its Hartree–Fock orbitals and its dipole in small fields, in PySCF (31 atoms): 1,524 s on 16 vCPUs (AMD EPYC).", "ωB97X-D3(BJ) single points of a neutral and its cation, with the neutral's Hartree–Fock orbitals and G0W0 levels, in PySCF (31 atoms): 448 s on 16 vCPUs (AMD EPYC)."]}